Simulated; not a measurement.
{"material": "amorphous SiO₂/largely crystalline HfO₂ with an oxide layer of 50% Be and 50% Sn", "family": "dipole layers between amorphous silica and largely crystalline hafnia", "design": {"dopant": "Sn", "codopant": "Be", "share": 50}, "added_cations_1e14_per_cm2": {"Be": 3.63, "Sn": 3.63}, "method": "Learned potentials made this structure. NEP89 quenched the two films, and PET-MAD relaxed them, and then, with every mass set to 25 u, melted the middle of the stack at 5000 K, held it at 3200 K for 4.5 ps, cooled it to 1400 K in 9 ps and then to 100 K, and relaxed it. r²SCAN at 500 eV (PAW, Γ point, dipole correction) then relaxed it for up to 12 steps, towards 0.12 eV/Å. Atoms tagged 0 stayed where the potentials put them, and those tagged 2 moved as one body. The undoped stacks' and crystalline oxides' values were calculated beforehand in the DFT code, with the same PAW files. A threshold shift is the vacuum step of a blank, which is the same stack with a layer of HfO₂, less this stack's.", "check_against_measurements": "This method missed its check: for six elements, differences between mean shifts were 0.32 V off, where 0.25 was allowed and predicting no change gives 0.44. That supports a large change's direction, and not its size. The other quantities are unchecked. No measured shift was compared for Be. No measured shift was compared for Sn.", "limits": "There is no silicon channel, gate metal or fixed charge, and the layer was put at the interface by hand. The potentials have no explicit long-range electrostatics. PET-MAD's energies favour large dipoles more than r²SCAN's do, so it probably exaggerates differences between layers. The slab's free faces can set its gap. The melt's height is fixed by an assumed volume for each oxide, which the added thickness mostly repeats.", "note": "This is one small glass. Its step scatters from glass to glass by 0.6 to 1.2 V, depending on the layer, so only the mean of many is a prediction. A state's shares are as the DFT code divides it among the atoms, and another division would give other shares.", "zero_of_the_shifts": "The blank only adds HfO₂ to HfO₂, which should shift nothing, yet its vacuum step lies 0.26 ± 0.05 V from that of the stack with no layer, for an unknown cause. So the zero of these shifts is unsure by about that much, and those from the blank were mostly more negative than the measured ones.", "threshold_shift_of_all_cells_V": {"mean": -0.002, "standard_error": 0.074, "cells": 120, "mean_from_the_stack_with_no_layer": 0.257}, "r2SCAN": {"vacuum_step_hafnia_less_silica_eV": -2.191, "slab_gap_eV": 2.986, "highest_filled_state_shares": {"O": 0.95, "Si": 0.03, "Hf": 0.0, "Be": 0.02, "Sn": 0.0}, "lowest_empty_state_shares": {"O": 0.54, "Si": 0.03, "Hf": 0.11, "Be": 0.01, "Sn": 0.31}, "threshold_shift_V": 0.414, "largest_force_left_eV_per_angstrom": 0.721, "dopants": {"Be": {"effective_coordination_number": 3.32, "oxygen_bond_angstrom": 1.586, "share_of_its_oxygens_on_Si": 0.62, "share_of_its_oxygens_on_Hf": 0.46}, "Sn": {"effective_coordination_number": 5.16, "oxygen_bond_angstrom": 2.055, "share_of_its_oxygens_on_Si": 0.55, "share_of_its_oxygens_on_Hf": 0.5}}, "Si_O_Si_bridges": 39, "oxygens_on_one_Si": 18, "O_O_bonds": 0}, "structure_from_the_learned_potentials": {"cell_angstrom": [10.5, 10.5, 29.0], "elements": "O O Si O Si Si Si O O O O Si O O O O O O O Si O Si O Si O Si Si O O Si O Si O O O O O Si O O Si O Si Si O O Si O O O O Si Si O O O Si O Si O O O O O O O O Si O Si Si O O O O O Hf O O Hf Hf Hf O O Hf O O O O O Hf O O Hf Hf Hf Hf O O O O O Hf O Hf O O O Hf O O O O O O O Hf Hf Hf Hf Hf O Hf Hf O O O O O O Hf O O Hf O O O Hf O O Hf O O O O Be Be Be O O O Be O O O Sn O Sn O Sn O O Sn O", "tags": "10101110010010010110101010010010010000111011101000000100111001110110001011212111111121122221121212111121122121122222111111212111111121111221111111111111111111111111", "positions_angstrom": [[3.661, 1.347, 10.103], [4.858, 1.587, 7.73], [4.345, 7.967, 10.079], [4.294, 5.002, 6.809], [3.736, 5.229, 14.798], [4.629, 2.348, 15.156], [1.344, 8.623, 14.204], [9.667, 4.363, 6.213], [8.791, 8.791, 8.356], [3.932, 4.233, 11.448], [9.619, 6.216, 7.876], [8.195, 3.984, 6.834], [4.012, 6.794, 11.092], [8.882, 0.385, 5.262], [7.023, 5.058, 6.478], [4.385, 3.772, 14.496], [2.601, 3.229, 5.997], [6.165, 1.879, 14.942], [6.17, 3.693, 10.031], [2.325, 1.642, 6.098], [1.136, 8.329, 12.482], [7.65, 1.052, 6.108], [4.903, 0.036, 12.222], [9.894, 7.629, 8.613], [3.437, 9.284, 10.41], [5.708, 5.776, 7.066], [1.197, 8.036, 6.337], [10.035, 6.211, 12.642], [0.794, 8.129, 7.934], [0.125, 5.529, 6.783], [5.894, 8.346, 10.474], [8.999, 10.402, 8.362], [2.305, 1.253, 7.701], [5.663, 4.436, 17.67], [0.942, 1.291, 5.355], [7.701, 0.554, 7.66], [5.988, 5.991, 8.653], [3.509, 1.893, 8.608], [7.758, 7.345, 12.256], [8.363, 1.632, 12.409], [3.191, 5.62, 11.781], [0.524, 9.231, 5.484], [6.555, 8.352, 11.981], [3.679, 0.173, 11.216], [2.509, 4.978, 15.799], [8.339, 3.732, 8.431], [0.481, 6.956, 11.589], [3.242, 3.494, 8.617], [4.696, 9.592, 7.174], [5.389, 7.23, 6.404], [7.774, 2.646, 6.055], [4.857, 0.524, 6.472], [4.173, 8.086, 7.081], [8.069, 5.608, 10.315], [3.883, 7.493, 8.575], [3.593, 0.827, 5.489], [7.174, 4.762, 9.332], [2.34, 0.407, 12.151], [5.559, 3.876, 11.558], [1.544, 5.079, 7.443], [6.196, 0.616, 5.574], [7.432, 9.88, 11.959], [2.845, 8.325, 14.612], [10.297, 7.536, 10.229], [0.556, 6.672, 5.716], [8.98, 0.418, 9.902], [1.661, 5.896, 11.255], [10.387, 0.167, 5.842], [2.803, 8.039, 6.221], [2.924, 4.26, 7.212], [8.728, 0.316, 11.474], [10.269, 0.291, 7.452], [8.016, 1.697, 17.231], [8.387, 0.976, 20.912], [6.034, 4.524, 21.914], [10.32, 5.068, 15.234], [1.759, 6.271, 22.891], [2.532, 6.318, 21.014], [5.094, 2.71, 20.082], [4.819, 8.271, 15.015], [1.579, 6.408, 19.146], [1.059, 3.632, 15.377], [4.885, 6.209, 15.379], [8.506, 7.917, 20.927], [9.444, 1.022, 22.669], [7.604, 2.851, 19.411], [1.768, 2.566, 17.029], [6.033, 1.024, 21.922], [8.23, 2.772, 23.016], [3.089, 8.023, 22.853], [6.922, 6.277, 21.296], [7.028, 9.083, 19.373], [1.169, 2.304, 13.769], [1.76, 9.768, 22.895], [4.028, 7.977, 21.061], [6.923, 2.773, 21.297], [1.574, 3.046, 18.997], [8.228, 6.266, 23.012], [5.016, 6.273, 20.465], [6.361, 5.068, 12.271], [5.984, 0.438, 17.88], [2.522, 9.844, 21.039], [9.446, 4.523, 22.656], [0.103, 7.981, 14.955], [6.015, 2.562, 18.084], [3.085, 1.02, 22.842], [0.008, 2.764, 21.953], [3.373, 8.05, 19.083], [6.923, 9.774, 21.3], [8.46, 4.67, 20.886], [2.985, 4.616, 19.102], [8.228, 9.768, 23.022], [0.007, 6.27, 21.956], [0.007, 9.768, 21.964], [6.032, 8.024, 21.923], [0.72, 4.517, 23.729], [3.977, 4.555, 20.894], [3.95, 1.028, 20.966], [5.124, 9.122, 18.327], [9.108, 4.857, 18.85], [2.911, 0.716, 16.873], [10.139, 6.463, 18.175], [9.445, 8.023, 22.665], [8.888, 8.134, 18.797], [3.087, 4.524, 22.841], [0.662, 8.082, 19.695], [8.338, 8.862, 17.03], [4.928, 9.782, 20.436], [4.434, 2.271, 16.777], [0.574, 4.708, 19.688], [7.406, 10.39, 16.274], [10.005, 3.067, 18.167], [0.719, 1.022, 23.738], [9.146, 1.417, 19.035], [3.104, 0.924, 18.963], [7.585, 6.327, 18.942], [1.401, 10.09, 17.368], [1.758, 2.769, 22.889], [0.718, 8.017, 23.736], [0.59, 1.392, 19.74], [1.254, 9.97, 19.304], [4.065, 9.605, 16.652], [1.154, 10.286, 14.179], [2.627, 2.766, 20.988], [8.207, 4.403, 17.059], [8.881, 2.985, 16.69], [1.102, 9.954, 12.236], [2.234, 1.055, 13.658], [5.642, 2.474, 12.317], [5.457, 8.14, 13.14], [9.672, 10.017, 18.957], [7.469, 5.93, 11.677], [7.598, 6.673, 15.266], [6.083, 9.865, 14.871], [9.774, 2.523, 15.5], [9.938, 1.233, 13.962], [5.808, 7.775, 17.054], [6.435, 0.896, 13.192], [10.166, 0.001, 12.147], [6.668, 5.91, 16.86], [3.395, 1.299, 14.764], [3.13, 5.783, 13.398], [9.34, 6.548, 14.445], [8.47, 0.169, 14.619]]}, "structure_after_r2SCAN": {"cell_angstrom": [10.5, 10.5, 29.0], "elements": "O O Si O Si Si Si O O O O Si O O O O O O O Si O Si O Si O Si Si O O Si O Si O O O O O Si O O Si O Si Si O O Si O O O O Si Si O O O Si O Si O O O O O O O O Si O Si Si O O O O O Hf O O Hf Hf Hf O O Hf O O O O O Hf O O Hf Hf Hf Hf O O O O O Hf O Hf O O O Hf O O O O O O O Hf Hf Hf Hf Hf O Hf Hf O O O O O O Hf O O Hf O O O Hf O O Hf O O O O Be Be Be O O O Be O O O Sn O Sn O Sn O O Sn O", "tags": "10101110010010010110101010010010010000111011101000000100111001110110001011212111111121122221121212111121122121122222111111212111111121111221111111111111111111111111", "positions_angstrom": [[3.624, 1.37, 10.109], [4.858, 1.587, 7.73], [4.341, 7.942, 10.068], [4.294, 5.002, 6.809], [3.312, 5.383, 14.693], [4.25, 2.504, 15.001], [1.032, 8.68, 14.068], [9.667, 4.363, 6.213], [8.791, 8.791, 8.356], [3.859, 4.254, 11.413], [9.619, 6.216, 7.876], [8.195, 3.984, 6.834], [3.942, 6.802, 11.09], [8.882, 0.385, 5.262], [7.023, 5.058, 6.478], [4.008, 3.951, 14.4], [2.601, 3.229, 5.997], [5.87, 2.195, 15.04], [6.146, 3.7, 10.055], [2.325, 1.642, 6.098], [0.991, 8.325, 12.348], [7.65, 1.052, 6.108], [4.792, 0.157, 12.232], [9.894, 7.629, 8.613], [3.472, 9.287, 10.38], [5.708, 5.776, 7.066], [1.197, 8.036, 6.337], [10.005, 6.116, 12.575], [0.794, 8.129, 7.934], [0.125, 5.529, 6.783], [5.91, 8.233, 10.452], [8.999, 10.402, 8.362], [2.305, 1.253, 7.701], [5.182, 4.577, 17.39], [0.942, 1.291, 5.355], [7.701, 0.554, 7.66], [5.988, 5.991, 8.653], [3.509, 1.893, 8.608], [7.724, 7.332, 12.361], [8.268, 1.624, 12.331], [3.047, 5.622, 11.658], [0.524, 9.231, 5.484], [6.519, 8.363, 11.968], [3.6, 0.18, 11.193], [2.029, 5.144, 15.616], [8.339, 3.732, 8.431], [0.397, 6.9, 11.513], [3.242, 3.494, 8.617], [4.696, 9.592, 7.174], [5.389, 7.23, 6.404], [7.774, 2.646, 6.055], [4.857, 0.524, 6.472], [4.173, 8.086, 7.081], [8.038, 5.617, 10.323], [3.883, 7.493, 8.575], [3.593, 0.827, 5.489], [7.161, 4.757, 9.327], [2.155, 0.32, 12.008], [5.485, 3.928, 11.557], [1.544, 5.079, 7.443], [6.196, 0.616, 5.574], [7.32, 9.859, 11.849], [2.522, 8.324, 14.465], [10.192, 7.581, 10.219], [0.556, 6.672, 5.716], [8.966, 0.463, 9.87], [1.561, 5.881, 11.011], [10.387, 0.167, 5.842], [2.803, 8.039, 6.221], [2.924, 4.26, 7.212], [8.588, 0.304, 11.402], [10.269, 0.291, 7.452], [7.911, 1.439, 16.94], [7.898, 0.984, 20.607], [5.546, 4.556, 21.579], [9.8, 5.059, 15.157], [1.271, 6.303, 22.556], [2.029, 6.379, 20.671], [4.559, 2.818, 19.96], [4.452, 8.464, 14.818], [1.058, 6.27, 18.826], [0.688, 3.748, 15.03], [4.406, 6.423, 15.294], [8.012, 7.895, 20.595], [8.956, 1.054, 22.333], [7.133, 2.806, 19.051], [1.355, 2.674, 16.693], [5.544, 1.056, 21.586], [7.742, 2.804, 22.68], [2.601, 8.055, 22.517], [6.434, 6.309, 20.96], [6.625, 9.162, 19.02], [0.868, 2.318, 13.486], [1.272, 9.8, 22.559], [3.53, 8.02, 20.714], [6.435, 2.805, 20.961], [1.131, 3.034, 18.707], [7.74, 6.298, 22.676], [4.528, 6.307, 20.118], [6.253, 5.158, 12.237], [5.665, 0.576, 17.563], [2.061, 9.846, 20.727], [8.958, 4.555, 22.321], [-0.272, 8.024, 14.687], [5.968, 2.72, 17.294], [2.597, 1.052, 22.507], [-0.48, 2.796, 21.617], [2.925, 8.242, 18.744], [6.435, 9.806, 20.964], [7.953, 4.679, 20.542], [2.468, 4.655, 18.778], [7.74, 9.8, 22.686], [-0.481, 6.302, 21.62], [-0.482, 9.8, 21.629], [5.544, 8.056, 21.588], [0.232, 4.549, 23.393], [3.538, 4.552, 20.581], [3.508, 1.115, 20.648], [4.674, 9.365, 18.051], [8.576, 4.725, 18.524], [2.46, 0.847, 16.546], [9.657, 6.305, 17.862], [8.957, 8.055, 22.329], [8.585, 8.052, 18.53], [2.599, 4.556, 22.505], [0.179, 8.027, 19.279], [8.168, 8.651, 16.723], [4.479, 9.842, 20.133], [4.008, 2.381, 16.607], [0.046, 4.634, 19.445], [7.121, 10.177, 16.204], [9.624, 3.018, 17.883], [0.231, 1.054, 23.402], [8.776, 1.346, 18.806], [2.713, 0.9, 18.63], [7.137, 6.324, 18.567], [0.961, 10.184, 17.034], [1.27, 2.801, 22.554], [0.23, 8.049, 23.401], [0.219, 1.335, 19.444], [0.89, 9.906, 18.949], [3.648, 9.764, 16.36], [0.942, 10.355, 14.207], [2.106, 2.802, 20.66], [7.626, 4.003, 16.79], [8.661, 2.804, 16.447], [0.942, 9.859, 11.891], [1.966, 1.119, 13.431], [5.574, 2.592, 12.44], [5.375, 8.208, 13.074], [9.274, 9.966, 18.71], [7.41, 5.931, 11.651], [7.216, 6.542, 15.031], [5.718, 10.11, 14.744], [9.507, 2.488, 15.232], [9.731, 1.094, 13.871], [5.558, 8.137, 16.692], [6.327, 0.987, 13.263], [9.998, -0.125, 12.096], [6.165, 6.078, 16.613], [3.15, 1.415, 14.473], [2.791, 5.853, 13.243], [8.968, 6.56, 14.206], [8.084, 0.153, 14.45]]}, "run_times": ["melt and quench of 2 cells with the learned potential PET-MAD, 64 runs (164 atoms): 2,167 to 7,486 s each on 4 vCPUs (AMD EPYC, Intel Xeon).", "r²SCAN relaxation, 128 runs (164 atoms): 135 to 988 s each on 16 vCPUs (AMD EPYC, Intel Xeon).", "HSE06 single point, 4 runs (164 atoms): 730 to 1,393 s each on 16 vCPUs (AMD EPYC, Intel Xeon)."]}